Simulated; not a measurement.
{"formula": "BaCoPuO5", "space_group": "C2/c", "property": "band gap", "method": {"name": "HSE06, without phonons or spin–orbit coupling", "program": "dft", "known_error": "We have no test on such magnets, and in our tests on four magnetic dioxides of actinides HSE06 missed the measured gap by 0.3 eV on average."}, "notes": ["The least direct gap is taken within one spin.", "Spin–orbit coupling, which is left out, splits a partly filled f shell, and may change this gap markedly.", "The remaining notes are on the crystal's structure and ground state.", "A partly filled 5f shell has several states in r²SCAN, and a calculation can end in one that is up to 0.1 eV per atom above the lowest, with another gap and another ranking of the magnetic orders.", "r²SCAN puts the filled 5f levels of plutonium too high and the empty ones too low, so the real gap may be much wider than r²SCAN's, as it was by 1.5 to 2 eV in our tests of three dioxides.", "r²SCAN+U can choose the wrong magnetic order, or give one to a crystal that really has none."], "caution": "The crystal's structure or ground state is in some doubt; see the notes after the results.", "values": {"band_gap_eV": 1.81, "gap_type": "between opposite spins", "valence_top_at": "Γ", "conduction_bottom_at": "Γ", "least_direct_gap_eV": 2.19, "least_direct_gap_at": "Γ", "band_gap_with_spin_orbit_eV": null, "sizes_of_the_largest_moments_within_atomic_spheres_μB": {"Co": 2.46, "Pu": 2.25, "O": 0.11}}, "structure": {"cell": {"a": 7.204, "b": 9.79, "c": 7.985, "beta": 113.63}, "sites": [["Ba", "4e", 0, 0.3309, 0.25], ["Co", "4e", 0, 0.6897, 0.25], ["Pu", "4a", 0, 0, 0], ["O", "4e", 0, 0.065, 0.25], ["O", "8f", 0.0917, 0.196, 0.5971], ["O", "8f", 0.206, 0.441, 0.9057]], "relaxed_in": "r²SCAN+U (U = 2.3 eV on Co)", "starting_structure": "a calculated one from the Alexandria database"}, "ground_state": {"method": "r²SCAN+U", "program": "dft", "energy_above_hull_meV_per_atom": 94, "band_gap_eV": 0.7, "band_gap_with_spin_orbit_eV": 0.62, "magnetic_order": "ferromagnetic"}, "notes_on_the_results": {"notes": ["The valence top is in the minority spin, and the conduction bottom in the other.", "HSE06 with spin–orbit coupling isn't set up here for magnets. The change that the coupling makes in r²SCAN+U would leave a gap of 1.72 eV, but what it does to this partly filled shell there needn't hold in HSE06.", "The remaining notes are on the crystal's structure and ground state.", "The ground state's moments on plutonium are the spins alone, without the orbital moments that spin–orbit coupling brings. The real moments on plutonium, and their order, may be quite different, or they may vanish."]}, "run_times": {"this_property": ["HSE06 single point with band energies, 2 runs (16 atoms, 30 k-points, bands at 5 k-points, spin-polarised): 7.7 to 8.3 min each on 16 vCPUs (Intel Xeon).", "PBEsol+U single point, 2 runs (16 atoms, 12 k-points, spin-polarised): 7 to 30 s each on 4 vCPUs.", "PBEsol+U search for the lowest filling of the orbitals (16 atoms, 12 k-points, spin-polarised, light settings): 95 s on 4 vCPUs (Intel Xeon).", "Together these used 4.4 vCPU-hours."]}}